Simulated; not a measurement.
{"material": "amorphous SiO₂/largely crystalline HfO₂ with an oxide layer of 75% Sc and 25% Ta", "family": "dipole layers between amorphous silica and largely crystalline hafnia", "design": {"dopant": "Ta", "codopant": "Sc", "share": 75}, "added_cations_1e14_per_cm2": {"Sc": 5.44, "Ta": 1.81}, "method": "Learned potentials made this structure. NEP89 quenched the two films, and PET-MAD relaxed them, and then, with every mass set to 25 u, melted the middle of the stack at 5000 K, held it at 3200 K for 4.5 ps, cooled it to 1400 K in 9 ps and then to 100 K, and relaxed it. r²SCAN at 500 eV (PAW, Γ point, dipole correction) then relaxed it for up to 12 steps, towards 0.12 eV/Å. Atoms tagged 0 stayed where the potentials put them, and those tagged 2 moved as one body. The undoped stacks' and crystalline oxides' values were calculated beforehand in the DFT code, with the same PAW files. A threshold shift is the vacuum step of a blank, which is the same stack with a layer of HfO₂, less this stack's.", "check_against_measurements": "This method missed its check: for six elements, differences between mean shifts were 0.32 V off, where 0.25 was allowed and predicting no change gives 0.44. That supports a large change's direction, and not its size. The other quantities are unchecked. Measured with Sc alone, in other stacks: −0.05 V for a whole film of its oxide, with fixed charge taken out (Adachi et al., ECS Transactions 11(4), 157, 2007).", "limits": "There is no silicon channel, gate metal or fixed charge, and the layer was put at the interface by hand. The potentials have no explicit long-range electrostatics. PET-MAD's energies favour large dipoles more than r²SCAN's do, so it probably exaggerates differences between layers. The slab's free faces can set its gap. The melt's height is fixed by an assumed volume for each oxide, which the added thickness mostly repeats.", "note": "This is one small glass. Its step scatters from glass to glass by 0.6 to 1.2 V, depending on the layer, so only the mean of many is a prediction. A state's shares are as the DFT code divides it among the atoms, and another division would give other shares.", "zero_of_the_shifts": "The blank only adds HfO₂ to HfO₂, which should shift nothing, yet its vacuum step lies 0.26 ± 0.05 V from that of the stack with no layer, for an unknown cause. So the zero of these shifts is unsure by about that much, and those from the blank were mostly more negative than the measured ones. This layer's mean shift is negative from the blank and positive from the stack with no layer, so the calculation doesn't show which way it moves a threshold.", "threshold_shift_of_all_cells_V": {"mean": -0.131, "standard_error": 0.081, "cells": 126, "mean_from_the_stack_with_no_layer": 0.129}, "r2SCAN": {"vacuum_step_hafnia_less_silica_eV": -2.613, "slab_gap_eV": 3.753, "highest_filled_state_shares": {"O": 0.94, "Si": 0.02, "Hf": 0.01, "Sc": 0.02, "Ta": 0.0}, "lowest_empty_state_shares": {"O": 0.39, "Si": 0.0, "Hf": 0.6, "Sc": 0.0, "Ta": 0.0}, "threshold_shift_V": 0.969, "largest_force_left_eV_per_angstrom": 0.078, "dopants": {"Sc": {"effective_coordination_number": 5.05, "oxygen_bond_angstrom": 2.069, "share_of_its_oxygens_on_Si": 0.5, "share_of_its_oxygens_on_Hf": 0.65}, "Ta": {"effective_coordination_number": 4.36, "oxygen_bond_angstrom": 1.902, "share_of_its_oxygens_on_Si": 0.4, "share_of_its_oxygens_on_Hf": 0.6}}, "Si_O_Si_bridges": 39, "oxygens_on_one_Si": 18, "O_O_bonds": 0}, "structure_from_the_learned_potentials": {"cell_angstrom": [10.5, 10.5, 29.0], "elements": "O Si Si O O Si Si O O Si O O Si O O O O O Si O O O O O O O O O Si O O Si O O O Si Si O O O Si O O O Si O O Si O O Si Si Si O Si O O O O Si O O Si Si Si O Si Si O O O O O O Hf O Hf Hf O O O O Hf Hf O Hf O O O O O O Hf Hf O O Hf Hf O O Hf O O Hf Hf O O O O Hf Hf O O Hf O O Hf O O O O O Hf O O Hf O Hf O Hf O O O O Hf O O O Hf O O O O Hf O O O O Sc O O Ta O O Sc O O Sc Sc O Sc O O Ta Sc O", "tags": "0111010000010110100011110101010100000000111101111010001110010101110110011122112221212211122212112211221222211112112111221212121112222212112211211111111111111111111111", "positions_angstrom": [[0.079, 10.281, 7.756], [8.079, 4.314, 13.507], [7.008, 5.736, 10.937], [0.852, 3.473, 9.912], [1.404, 2.57, 7.552], [6.933, 3.362, 9.211], [5.028, 10.358, 7.12], [2.867, 2.865, 5.442], [10.083, 4.404, 7.775], [9.795, 4.608, 6.164], [2.537, 8.238, 8.524], [8.353, 2.983, 9.806], [1.362, 2.436, 5.93], [8.901, 9.222, 11.934], [4.521, 0.39, 11.064], [9.0, 10.304, 5.597], [7.987, 7.012, 10.694], [5.268, 10.115, 8.699], [1.043, 3.939, 8.352], [8.203, 4.44, 5.813], [8.674, 9.138, 9.268], [5.64, 6.331, 11.554], [6.984, 5.118, 17.621], [0.803, 8.993, 10.329], [4.459, 1.349, 6.816], [6.352, 0.563, 13.377], [0.972, 0.906, 5.54], [4.426, 8.273, 10.278], [0.024, 10.211, 6.118], [2.011, 4.498, 11.901], [4.045, 9.175, 6.587], [4.668, 2.013, 11.093], [6.815, 3.069, 7.596], [0.403, 8.743, 5.597], [2.076, 5.134, 7.957], [9.358, 0.05, 8.808], [3.682, 5.298, 8.179], [0.218, 3.483, 5.403], [10.279, 6.094, 5.714], [7.656, 1.917, 5.477], [4.284, 6.78, 10.841], [0.888, 6.415, 13.098], [9.57, 3.74, 13.095], [1.118, 1.981, 12.02], [0.621, 7.326, 6.337], [3.919, 5.614, 9.749], [4.738, 2.502, 12.669], [5.197, 9.675, 10.236], [6.638, 9.372, 10.868], [2.228, 7.192, 6.126], [1.905, 3.085, 11.151], [4.264, 2.882, 6.288], [7.805, 0.562, 6.342], [8.265, 0.832, 7.887], [0.49, 9.013, 15.297], [5.817, 2.519, 10.082], [6.719, 4.964, 9.53], [6.435, 10.212, 6.338], [4.238, 3.925, 7.545], [1.683, 6.076, 11.714], [4.31, 6.599, 7.425], [1.079, 6.469, 10.255], [3.308, 7.849, 7.135], [5.996, 6.439, 17.795], [1.109, 7.829, 9.259], [9.899, 0.814, 10.115], [7.058, 3.302, 6.025], [8.064, 8.635, 10.682], [3.077, 6.875, 11.894], [5.545, 3.432, 5.408], [0.199, 7.421, 7.922], [9.328, 3.533, 15.84], [7.734, 8.59, 14.424], [9.621, 5.551, 18.011], [4.294, 3.789, 22.071], [0.412, 3.792, 23.545], [7.621, 8.903, 19.626], [8.173, 10.298, 13.699], [5.709, 5.544, 21.588], [3.18, 5.539, 21.783], [2.854, 0.288, 23.593], [10.07, 7.84, 16.073], [6.958, 2.038, 23.171], [2.808, 9.032, 19.27], [8.431, 5.539, 21.783], [6.958, 9.037, 23.171], [8.849, 9.014, 18.028], [0.673, 10.237, 16.388], [6.708, 7.048, 19.193], [8.103, 7.287, 23.595], [5.663, 3.792, 23.543], [5.707, 2.042, 21.586], [0.341, 3.853, 17.139], [1.709, 9.036, 23.173], [1.259, 1.38, 18.383], [3.878, 1.991, 17.913], [1.708, 5.538, 23.174], [4.295, 7.289, 22.072], [4.006, 3.77, 19.932], [9.12, 2.028, 17.94], [1.708, 2.038, 23.171], [0.413, 0.292, 23.544], [9.344, 1.182, 12.671], [9.546, 3.789, 22.071], [9.545, 7.29, 22.071], [0.412, 7.293, 23.547], [0.458, 2.043, 21.588], [3.844, 7.405, 19.981], [3.42, 0.317, 20.034], [10.374, 7.444, 18.155], [8.147, 5.381, 19.431], [3.181, 9.038, 21.783], [6.79, 3.864, 19.726], [3.014, 5.599, 19.408], [8.104, 0.288, 23.594], [6.6, 1.911, 18.15], [10.115, 0.195, 18.134], [1.734, 4.026, 18.776], [2.853, 7.286, 23.596], [3.18, 2.041, 21.782], [8.866, 0.276, 19.935], [8.43, 9.039, 21.783], [7.732, 2.341, 16.243], [2.854, 3.788, 23.597], [6.167, 9.876, 18.819], [9.544, 0.29, 22.07], [3.504, 9.778, 17.563], [7.955, 2.229, 19.66], [9.292, 3.732, 19.979], [4.294, 0.29, 22.07], [5.662, 0.293, 23.544], [0.459, 5.543, 21.589], [8.43, 2.04, 21.781], [5.662, 7.292, 23.546], [5.259, 0.414, 17.405], [0.459, 9.042, 21.587], [3.951, 1.061, 15.268], [1.094, 5.355, 16.158], [6.959, 5.538, 23.173], [5.709, 9.042, 21.588], [9.192, 7.266, 19.925], [1.761, 6.944, 18.573], [8.104, 3.788, 23.596], [2.679, 2.198, 19.55], [8.025, 5.598, 14.435], [6.493, 0.623, 15.875], [8.919, 1.007, 15.25], [0.04, 9.656, 13.905], [9.573, 2.563, 11.198], [1.937, 8.247, 15.192], [7.248, 3.015, 14.162], [1.86, 6.377, 14.767], [3.282, 2.615, 10.497], [7.523, 4.643, 12.004], [10.239, 2.27, 14.297], [0.817, 9.24, 18.936], [6.211, 7.446, 16.612], [0.179, 10.232, 11.74], [5.404, 3.619, 18.078], [4.549, 5.653, 18.057], [7.951, 7.158, 15.556], [1.23, 2.519, 15.832], [5.704, 3.045, 16.064], [5.432, 1.858, 14.353], [2.362, 1.029, 16.521], [3.458, 5.748, 14.607]]}, "structure_after_r2SCAN": {"cell_angstrom": [10.5, 10.5, 29.0], "elements": "O Si Si O O Si Si O O Si O O Si O O O O O Si O O O O O O O O O Si O O Si O O O Si Si O O O Si O O O Si O O Si O O Si Si Si O Si O O O O Si O O Si Si Si O Si Si O O O O O O Hf O Hf Hf O O O O Hf Hf O Hf O O O O O O Hf Hf O O Hf Hf O O Hf O O Hf Hf O O O O Hf Hf O O Hf O O Hf O O O O O Hf O O Hf O Hf O Hf O O O O Hf O O O Hf O O O O Hf O O O O Sc O O Ta O O Sc O O Sc Sc O Sc O O Ta Sc O", "tags": "0111010000010110100011110101010100000000111101111010001110010101110110011122112221212211122212112211221222211112112111221212121112222212112211211111111111111111111111", "positions_angstrom": [[0.079, 10.281, 7.756], [8.404, 4.406, 13.283], [7.084, 5.789, 10.865], [0.882, 3.468, 9.916], [1.404, 2.57, 7.552], [6.98, 3.406, 9.171], [5.028, 10.358, 7.12], [2.867, 2.865, 5.442], [10.083, 4.404, 7.775], [9.795, 4.608, 6.164], [2.537, 8.238, 8.524], [8.403, 3.024, 9.745], [1.362, 2.436, 5.93], [8.937, 9.36, 11.913], [4.571, 0.407, 11.047], [9.0, 10.304, 5.597], [8.082, 7.054, 10.705], [5.268, 10.115, 8.699], [1.043, 3.939, 8.352], [8.203, 4.44, 5.813], [8.678, 9.157, 9.276], [5.714, 6.353, 11.504], [7.356, 5.23, 17.241], [0.798, 8.964, 10.279], [4.459, 1.349, 6.816], [6.626, 0.7, 13.033], [0.972, 0.906, 5.54], [4.404, 8.285, 10.277], [0.024, 10.211, 6.118], [2.191, 4.499, 11.812], [4.045, 9.175, 6.587], [4.72, 2.02, 10.97], [6.815, 3.069, 7.596], [0.403, 8.743, 5.597], [2.076, 5.134, 7.957], [9.358, 0.05, 8.808], [3.682, 5.298, 8.179], [0.218, 3.483, 5.403], [10.279, 6.094, 5.714], [7.656, 1.917, 5.477], [4.335, 6.785, 10.826], [1.036, 6.321, 13.11], [9.856, 3.842, 12.784], [1.298, 2.008, 12.046], [0.621, 7.326, 6.337], [3.94, 5.616, 9.748], [4.85, 2.613, 12.511], [5.214, 9.663, 10.226], [6.635, 9.319, 10.86], [2.228, 7.192, 6.126], [2.007, 3.092, 11.093], [4.264, 2.882, 6.288], [7.805, 0.562, 6.342], [8.265, 0.832, 7.887], [1.096, 9.014, 14.939], [5.88, 2.526, 10.002], [6.77, 5.012, 9.468], [6.435, 10.212, 6.338], [4.238, 3.925, 7.545], [1.754, 6.056, 11.675], [4.31, 6.599, 7.425], [1.12, 6.451, 10.241], [3.308, 7.849, 7.135], [6.358, 6.551, 17.429], [1.121, 7.803, 9.233], [9.95, 0.838, 10.078], [7.058, 3.302, 6.025], [8.102, 8.682, 10.711], [3.138, 6.877, 11.906], [5.545, 3.432, 5.408], [0.199, 7.421, 7.922], [9.748, 3.649, 15.464], [8.169, 8.678, 14.338], [9.969, 5.705, 17.594], [4.717, 3.942, 21.658], [0.835, 3.945, 23.133], [8.031, 9.072, 19.177], [8.357, 10.46, 13.765], [6.132, 5.697, 21.175], [3.602, 5.692, 21.37], [3.276, 0.44, 23.181], [10.634, 7.918, 15.748], [7.38, 2.191, 22.759], [3.133, 9.171, 18.878], [8.854, 5.692, 21.371], [7.381, 9.19, 22.759], [9.204, 9.126, 17.545], [1.286, 10.306, 15.944], [7.104, 7.169, 18.804], [8.526, 7.44, 23.182], [6.086, 3.945, 23.13], [6.129, 2.195, 21.173], [0.73, 3.922, 16.86], [2.132, 9.189, 22.76], [1.561, 1.581, 17.94], [4.245, 2.104, 17.592], [2.131, 5.691, 22.761], [4.718, 7.442, 21.66], [4.39, 3.893, 19.545], [9.542, 2.314, 17.616], [2.131, 2.191, 22.759], [0.835, 0.444, 23.132], [9.541, 1.244, 12.701], [9.968, 3.942, 21.659], [9.967, 7.443, 21.659], [0.834, 7.446, 23.135], [0.88, 2.196, 21.175], [4.258, 7.553, 19.589], [3.7, 0.457, 19.669], [10.795, 7.604, 17.8], [8.539, 5.533, 19.033], [3.604, 9.191, 21.371], [7.195, 3.993, 19.354], [3.41, 5.747, 19.059], [8.526, 0.44, 23.181], [7.005, 1.995, 17.816], [10.415, 0.372, 17.423], [2.094, 4.176, 18.495], [3.276, 7.438, 23.183], [3.603, 2.193, 21.37], [9.224, 0.408, 19.471], [8.853, 9.192, 21.37], [8.145, 2.516, 15.983], [3.277, 3.941, 23.184], [6.551, 9.972, 18.353], [9.967, 0.442, 21.657], [3.914, 9.915, 17.237], [8.377, 2.368, 19.295], [9.705, 3.908, 19.604], [4.716, 0.442, 21.658], [6.084, 0.446, 23.131], [0.882, 5.696, 21.176], [8.853, 2.193, 21.369], [6.084, 7.445, 23.134], [5.649, 0.563, 16.97], [0.881, 9.195, 21.175], [4.459, 1.049, 15.058], [1.614, 5.445, 16.01], [7.382, 5.691, 22.76], [6.132, 9.195, 21.176], [9.581, 7.426, 19.53], [2.146, 7.123, 18.316], [8.527, 3.941, 23.183], [2.99, 2.332, 19.175], [8.346, 5.669, 14.22], [7.033, 0.755, 15.463], [9.496, 0.99, 15.389], [0.554, 9.614, 13.579], [9.652, 2.571, 11.066], [2.536, 8.241, 14.858], [7.643, 3.053, 13.945], [2.359, 6.349, 14.54], [3.327, 2.584, 10.361], [7.635, 4.67, 11.883], [10.678, 2.388, 13.997], [1.161, 9.445, 18.399], [6.566, 7.554, 16.249], [0.282, 10.219, 11.661], [5.767, 3.723, 17.786], [4.925, 5.757, 17.698], [8.398, 7.191, 15.378], [1.652, 2.665, 15.486], [6.047, 3.086, 15.805], [5.792, 2.001, 14.045], [2.788, 1.176, 16.183], [3.881, 5.555, 14.324]]}, "run_times": ["melt and quench of 2 cells with the learned potential PET-MAD, 64 runs (166 atoms): 2,144 to 5,477 s each on 4 vCPUs (AMD EPYC, Intel Xeon).", "r²SCAN relaxation, 127 runs (166 atoms): 121 to 1,001 s each on 16 vCPUs (AMD EPYC, Intel Xeon).", "HSE06 single point, 4 runs (166 atoms): 422 to 528 s each on 16 vCPUs (AMD EPYC)."]}